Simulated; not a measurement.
{"property": "capture of carriers at a defect's level", "host": "Hf₀.₅Zr₀.₅O₂ in hafnia's polar orthorhombic form, with Hf and Zr in alternate (001) planes", "formula": "HfZrO4", "space_group": "Pc", "defect": "F on a site of O next to Sr on a site of Hf", "symbol": "F_O–Sr_Hf", "level": "(0/-1)", "lies_on": "site 2 of O's 4 kinds (2 Hf and 1 Zr at a mean 2.11 Å in the crystal)", "series": ["Capture at the levels of F_O–Sr_Hf in Hf₀.₅Zr₀.₅O₂ in hafnia's polar orthorhombic form, with Hf and Zr in alternate (001) planes", "Capture at the (0/-1) level of F_O in Hf₀.₅Zr₀.₅O₂ in hafnia's polar orthorhombic form, with Hf and Zr in alternate (001) planes, alone and with a neighbouring defect", "Capture at the (0/-1) level of Sr_Hf in Hf₀.₅Zr₀.₅O₂ in hafnia's polar orthorhombic form, with Hf and Zr in alternate (001) planes, alone and with a neighbouring defect"], "method": "Every value is calculated by DFT, and not measured, in our plane-wave PAW DFT code. Each is under its method's name: the screened hybrid HSE06; DD-r²SCAN, which is r²SCAN with a share of 1/ε∞ = 0.205 of unscreened exact exchange; the middle-range hybrid HISS; or plain r²SCAN, whose gap is too narrow. The cell has 144 sites, on r²SCAN's lattice, with one mean-value k-point and smooth cutoffs centred on 510 eV (HSE06 and HISS) and 570 eV (DD-r²SCAN and r²SCAN). Each charge's start came from a search of many sites, shapes and spins in r²SCAN and HSE06, on an earlier build. HSE06 relaxed those starts. To find two states that a downhill path joins, one charge's structure is then given the other charge and relaxed. Each method relaxed both states at those spins, and followed each along the line through the minima, with closed shells kept unpolarised. Lower electronic states were searched for at both minima's structures, and not at the other points. The points take a looser SCF tolerance than the default, which moved a test's energy by under 0.2 meV. Where the carrier leaves its orbital on the defect, the difference of the two curves is extended as a straight line. Levels have Kumagai and Oba's correction (Phys. Rev. B 89, 195205), and count from that method's own band edges. The ions beyond the cell are added, as a second vibration that a point charge displaces, to the relaxation energies, Huang–Rhys factors, light, barriers and cross-sections. Cross-sections follow Alkauskas, Yan and Van de Walle (Phys. Rev. B 90, 075202), on each method's anharmonic curves. All take HSE06's electron–phonon coupling with the bands within 26 meV of the edge, uncorrected for the cell's charge, and a point charge's Sommerfeld factor at HSE06's harmonic mean mass. That analysis is by our own code. There is no spin–orbit coupling, dispersion term, vibrational entropy or narrowing of the gap by vibrations.", "lab_check": {"result": "This kind missed most of the marks that were set before it was compared with measurements. Only its levels passed. The figures are HSE06's, mostly for Si, Ge and GaN, and no gate oxide or silicon nitride was checked.", "levels": "Passed in HSE06 and DD-r²SCAN, and missed in the other two. 55 of 57 were found, and missed by 0.13 eV on average (10% of the gap), and by up to 0.67. DD-r²SCAN's missed by 0.13, HISS's by 0.18 and r²SCAN's by 0.28. Differences within a host missed by 0.14 eV, which is 90% of their mean size, though those over 0.2 eV had the right sign in 93% of pairs. The only three in oxides (Ga₂O₃ and ZnO) were all about 0.4 eV too shallow (34 to 71% of their depth). HSE06's gaps of GaN and AlN are 8% too narrow, and the other hybrids' 5 to 16% too wide. Oxides' gaps may be further off.", "relaxation_energies": "Missed. 20 were too large by 0.17 eV on average (53% of the measured mean), as an offset and not a factor, and the other hybrids' were larger still. In GaN about 0.07 eV of that comes from how the measured ones are defined. Changes within a host were good to 28%, and those over 0.1 eV had the right sign in 96% of pairs. Ten phonon energies were 37% too low, largely as they leave out the ions beyond the cell.", "light": "Missed. All 16 energies were too low, by 0.45 eV on average (17%; DD-r²SCAN's missed by 12% and HISS's by 11%) and by up to 1.3 in ZnO, though changes over 0.2 eV within a host all had the right sign. Ten widths in GaN were within 11% on average, but their order was unreliable.", "cross_sections": "Missed badly. 30 of 44 got a value. The 16 that release under three times their relaxation energy were off by a median factor of 10, and by up to 10⁵. The other 14 were off by a median factor of about 6,000, and by up to 10¹⁰ or more, nearly all too low, as were all 7 at attractive centres.", "barriers": "Missed. The cross-sections' own had a value for only 11, which missed by 0.02 eV on average, or as much as their size. Of the 16 classical barriers on the curves, 8 were under 0.1 eV, and the rest were 0.12 to 2.3 eV. So a high barrier or a small cross-section here doesn't show that the real capture is slow."}, "known_error": "A random sample, of 69 levels of 25 defects, was repeated in HSE06 in a cell about twice as large, at one k-point. In gaps over 2 eV the levels moved by 0.3% of the gap on average, the relaxation energies by 1.5% of their mean and the barriers by 5% of theirs. In narrower gaps those were 1.3%, 7% and 27%, the last mostly in a few cases. Cross-sections typically moved under twofold, but at worst by over 10⁵ (in Ge). By the later, fuller set of those repeats, about one in nine distances between the minima, and one in seven Huang–Rhys factors, moved by 10% or more. Searching 26 crossings in all coordinates changed their barriers by about 20% of their mean, and lowered 5 by over 0.1 eV. In a small cell, VASP's HSE06 repeated 172 sums of the two relaxation energies to 0.3% of their mean in the wider gaps, and to 0.5% in the narrower. In one more it ended in another electronic state, and was 55% higher. A barrier that rests on an extended curve is rough. Searching 61 defects again, with three times the random moves, found a lower state at 7 of their 183 stable charges (4%).", "definitions": "Q is the mass-weighted distance along the straight line from the higher charge's minimum (x = 0) to the lower's (x = 1). A charge's relaxation energy is its energy at the other's structure above its own minimum. Its phonon energy is from the cell's curvature along Q about that minimum, and its Huang–Rhys factor counts the phonons in its relaxation. A barrier on the curves is the least classical energy at which the two states meet, with the carrier at its band's edge. Tunnelling or a crossing off the line can make a real activation energy far lower, and a repulsive centre's field adds to it. Marcus's is (released − λ)²/4λ, for the mean relaxation energy λ, where the two are within twofold. A capture is inverted if it releases more than the final charge's relaxation energy. Light's energies are vertical ones, between the level and that band's edge. They're given where they lie in the gap and both charges keep the carrier on the defect, and don't show that it glows. A width is at half height, for a Gaussian. It takes one vibration along the line for all those in the cell, and so is narrower than they would give wherever soft and stiff ones both take part. A cross-section is for direct capture by many phonons alone, into one final structure, and is the coefficient over √(3kT/m), with the density-of-states mass. It leaves out capture through excited or hydrogen-like states, other vibrations, Auger capture and light, so a real one can be far larger. The carrier is taken to be in its band, though many oxides trap holes by themselves. A host's atom between the sites, with an empty site beside it, has sometimes just swung aside by about 1 Å, with its bonds whole. A small v is a vacancy.", "notes_with_values_in_HSE06_unless_they_name_another_method": ["In this host HSE06 traps a hole with no defect, about 0.35 eV from its band's edge. So a defect binds one only by as much as its level is deeper than that.", "Some of these results are doubtful; see the notes after them."], "band_gap_eV": {"HSE06": 5.62, "DD-r²SCAN": 6.33, "HISS": 6.49, "r²SCAN": 4.47}, "level_above_valence_band_eV": {"HSE06": 0.82, "DD-r²SCAN": 1.17, "HISS": 1.22, "r²SCAN": 0.21}, "distance_between_the_minima_u½Å": {"HSE06": 3.3, "DD-r²SCAN": 3.33, "HISS": 3.37, "r²SCAN": 3.0}, "longest_move_of_an_atom_Å": {"HSE06": 0.26, "DD-r²SCAN": 0.27, "HISS": 0.24, "r²SCAN": 0.22}, "part_of_each_relaxation_energy_from_ions_beyond_the_cell_eV": 0.29, "states": [{"charge": 0, "net_spin_μB": 1, "structure_in_HSE06": "One Sr lies on a 7-fold site of Hf, with 1 F at 2.25 Å and 7 O at 2.31 to 3.13 Å. One F lies on a 3-fold site of O, with 1 Zr at 2.14 Å, 1 Hf at 2.18 Å, 1 Sr at 2.25 Å and 4 O at 2.35 to 2.71 Å. Those two atoms are 2.25 Å apart.", "relaxation_is_a_rough_one_from_an_extended_curve_in": "HSE06, DD-r²SCAN, HISS and r²SCAN", "relaxation_energy_eV": {"HSE06": 1.14, "DD-r²SCAN": 1.21, "HISS": 1.37, "r²SCAN": 0.84}, "phonon_energy_meV": {"HSE06": 28, "DD-r²SCAN": 29, "HISS": 30, "r²SCAN": 25}, "Huang_Rhys_factor": {"HSE06": 34.0, "DD-r²SCAN": 36.0, "HISS": 40.0, "r²SCAN": 26.0}}, {"charge": -1, "net_spin_μB": 0, "structure_in_HSE06": "One Sr lies on a 7-fold site of Hf, with 1 F at 2.26 Å and 7 O at 2.30 to 3.07 Å. One F lies on a 3-fold site of O, with 1 Zr at 2.14 Å, 1 Hf at 2.17 Å, 1 Sr at 2.26 Å and 4 O at 2.35 to 2.70 Å. Those two atoms are 2.26 Å apart.", "relaxation_energy_eV": {"HSE06": 1.53, "DD-r²SCAN": 1.57, "HISS": 1.63, "r²SCAN": 1.23}, "phonon_energy_meV": {"HSE06": 30, "DD-r²SCAN": 30, "HISS": 30, "r²SCAN": 29}, "Huang_Rhys_factor": {"HSE06": 45.0, "DD-r²SCAN": 46.0, "HISS": 47.0, "r²SCAN": 36.0}}], "electron_capture": {"reaction": "F_O–Sr_Hf(0) + e⁻ → F_O–Sr_Hf(-1)", "centre": "neutral", "energy_released_eV": {"HSE06": 4.8, "DD-r²SCAN": 5.16, "HISS": 5.28, "r²SCAN": 4.25}, "Marcus's_barrier_eV": {"HSE06": 2.25, "DD-r²SCAN": "over 2.5", "HISS": 2.38, "r²SCAN": "over 2.5"}, "emitted_light_eV": {"HSE06": 3.27, "DD-r²SCAN": 3.59, "HISS": 3.65, "r²SCAN": 3.02}, "its_width_at_0_K_eV": {"HSE06": 0.62, "DD-r²SCAN": 0.63, "HISS": 0.63, "r²SCAN": 0.57}, "doubts_on_the_cross_section": "In HSE06 the capture releases over three times its relaxation energy, where one vibration gives far too little, and other routes usually take over.", "direct_multiphonon_cross_section_at_300_K_cm²": {"HSE06": "under 1e-24", "DD-r²SCAN": "under 1e-24", "HISS": "under 1e-24", "r²SCAN": "under 1e-24"}, "in_HSE06": {"coupling_eV_per_u½Å": 0.015, "coupling_taken_at": "F_O–Sr_Hf(0)", "Sommerfeld_factor_at_300_K": 1.0}}, "hole_capture": {"reaction": "F_O–Sr_Hf(-1) + h⁺ → F_O–Sr_Hf(0)", "centre": "attractive", "energy_released_eV": {"HSE06": 0.82, "DD-r²SCAN": 1.17, "HISS": 1.22, "r²SCAN": 0.21}, "barrier_rests_on_an_extended_curve_in": "HSE06, DD-r²SCAN, HISS and r²SCAN", "barrier_on_the_curves_eV": {"HSE06": 0.03, "DD-r²SCAN": 0.0, "HISS": 0.0}, "Marcus's_barrier_eV": {"HSE06": 0.05, "DD-r²SCAN": 0.01, "HISS": 0.01, "r²SCAN": 0.16}, "absorbed_light_that_frees_the_carrier_eV": {"HSE06": 2.35, "DD-r²SCAN": 2.74, "HISS": 2.84, "r²SCAN": 1.44}, "doubts_on_the_cross_section": "A value over 1.7e-14 cm² passes what s-wave scattering allows at 300 K, so it only shows that the capture is very fast.", "direct_multiphonon_cross_section_at_300_K_cm²": {"HSE06": 1.5e-13, "DD-r²SCAN": 4e-13, "HISS": 3.1e-13, "r²SCAN": 2.8e-15}, "its_range_among_the_hybrids_in_decades": 0.4, "in_HSE06": {"coupling_eV_per_u½Å": 0.036, "coupling_taken_at": "F_O–Sr_Hf(0)", "Sommerfeld_factor_at_300_K": 9.0, "coefficient_at_300_K_cm³_per_s": 1.1e-06, "cross_section_cm²": {"150 K": 2.7e-13, "450 K": 1e-13}, "its_activation_energy_near_300_K_eV": -0.02}}, "agreement_between_methods": {"the_level_lies": {"in the gap's lower half": "HSE06, DD-r²SCAN, HISS and r²SCAN"}, "the_lower_barrier_on_the_curves_is": {"the hole's": "HSE06, DD-r²SCAN, HISS and r²SCAN"}, "the_electron's_capture_is": {"inverted": "HSE06, DD-r²SCAN, HISS and r²SCAN"}, "the_hole's_capture_is": {"not inverted": "HSE06, DD-r²SCAN, HISS and r²SCAN"}, "range_of_λ_among_the_hybrids_as_percent_of_its_mean": 12}, "atoms_in_HSE06": {"orbital_that_takes_the_carrier": "By Löwdin's projections at x = 0.5 and one k-point, which can make like atoms differ, it has 42% on O11 (mostly p) and 37% on O7 (mostly p), and 12% on the half of the atoms that is furthest from the defect.", "bonds_and_near_distances_that_change_most_Å_from_0_to_-1": ["O7–O11 2.27 → 2.66", "O7–Sr1 2.516 → 2.386", "O11–Zr3 2.253 → 2.130", "Hf2–O13 2.144 → 2.248", "Zr2–O12 2.187 → 2.286", "O11–Hf3 2.122 → 2.036", "Zr2–O7 2.136 → 2.051"], "columns": "atom | place at x = 0, in Å from the defect's middle | move to x = 1, in Å | moments at x = 0 and 1, in μB | Bader charges likewise", "nearest_atoms": ["Sr1 | 0.45 -0.94 0.42 | -0.04 0.00 0.03 | 0.01 0.00 | 1.61 1.61", "F1 | -0.45 0.94 -0.42 | -0.03 0.00 -0.02 | 0.00 0.00 | -0.82 -0.82", "Zr1 | 0.15 1.83 -2.27 | 0.01 0.00 0.00 | 0.00 0.00 | 2.74 2.74", "Hf1 | -2.26 1.83 0.41 | 0.00 0.00 -0.01 | 0.00 0.00 | 2.79 2.79", "O1 | -1.05 -2.07 1.76 | -0.02 -0.01 0.03 | 0.00 0.00 | -1.36 -1.37", "O2 | -1.14 3.14 -0.90 | -0.02 0.01 0.00 | 0.00 0.00 | -1.38 -1.38", "O3 | 1.79 -2.40 1.77 | -0.01 0.00 0.01 | 0.00 0.00 | -1.38 -1.38", "O5 | 1.07 0.11 2.49 | -0.01 -0.02 0.04 | 0.00 0.00 | -1.34 -1.34", "O6 | -1.24 -2.06 -0.96 | -0.01 -0.01 0.00 | 0.00 0.00 | -1.37 -1.37", "O7 | 2.57 0.14 -0.42 | -0.25 0.03 -0.06 | 0.44 0.00 | -1.09 -1.36", "O8 | 1.48 2.71 -0.87 | -0.02 0.05 -0.04 | 0.00 0.00 | -1.39 -1.39", "O9 | -3.01 0.09 -0.34 | -0.01 0.00 0.00 | 0.00 0.00 | -1.39 -1.39", "O10 | -1.61 0.76 -2.86 | -0.01 0.00 0.00 | 0.00 0.00 | -1.37 -1.37", "Zr2 | 2.82 -1.00 -2.21 | -0.06 0.06 0.07 | 0.00 0.00 | 2.74 2.74", "Hf2 | 3.10 1.88 0.45 | 0.01 -0.14 -0.07 | -0.01 0.00 | 2.76 2.75", "O11 | 4.76 0.69 -0.34 | 0.14 0.08 0.01 | 0.47 0.00 | -1.08 -1.38", "Hf3 | 5.76 -1.04 0.40 | -0.02 0.09 -0.02 | 0.00 0.00 | 2.78 2.77", "O12 | 4.36 -1.96 -3.44 | 0.00 0.01 0.01 | 0.00 0.00 | -1.38 -1.39", "O13 | 4.36 3.14 1.65 | -0.01 -0.01 0.00 | 0.00 0.00 | -1.39 -1.39", "Zr3 | 5.40 1.76 -2.22 | 0.01 -0.03 0.06 | 0.01 0.00 | 2.74 2.73", "O14 | 7.41 0.08 -0.36 | 0.08 -0.02 0.01 | 0.03 0.00 | -1.37 -1.38"]}, "curves_in_HSE06": {"columns": "x | Q in u½Å | the cell's energy in eV above its own minimum, of F_O–Sr_Hf(0) | of F_O–Sr_Hf(-1). Brackets mark a point that the curve leaves out, as one charge's electrons are changing their state there or before it, and a dash one that wasn't obtained.", "points": ["-1.39 | -4.58 | 2.633 | (7.880)", "-1.06 | -3.50 | 1.429 | 5.807", "-0.72 | -2.39 | 0.624 | 3.953", "-0.38 | -1.26 | 0.162 | 2.451", "0.00 | 0.00 | 0.000 | 1.241", "0.25 | 0.83 | 0.062 | 0.683", "0.50 | 1.65 | 0.235 | 0.298", "0.75 | 2.48 | 0.493 | 0.073", "1.00 | 3.30 | (0.766) | 0.000", "1.34 | 4.44 | (0.897) | 0.133", "1.73 | 5.73 | – | 0.592", "2.14 | 7.06 | – | 1.394", "2.56 | 8.47 | – | 2.596"]}, "host_crystal": {"primitive_cell_Å": ["0.0000 5.0511 0.0000", "-0.0077 0.0000 5.0781", "5.2654 0.0000 -0.0080"], "supercell_matrix": [[-2, 1, -1], [1, -2, -1], [-1, -2, 1]], "nearest_image_Å": 12.5, "means_over_directions_in_r²SCAN": {"optical_permittivity": 4.88, "static_permittivity": 23.6, "mean_longitudinal_optical_phonon_meV": 83}, "masses_of_one_band_and_valley_in_HSE06": {"electron": {"density_of_states": 1.8, "harmonic_mean": 1.8}, "hole": {"density_of_states": 2.5, "harmonic_mean": 1.7}}}, "notes_on_the_results": {"notes_with_values_in_HSE06_unless_they_name_another_method": ["F_O–Sr_Hf(0) is never the lowest charge (a negative U), by at least 0.25 eV: +1 and -1 are equal at 1.07 eV from the valence band's edge, though their lowest states and its own aren't all on one kind of site."]}, "run_times": ["HSE06 relaxation and search for lower electronic states in our DFT code, 3 runs (144 atoms): 29 to 39 s each on one H100.", "HSE06 in our DFT code: both charges' relaxations, the points of both curves, and the searches for lower electronic states (144 atoms): 260 s on one H100.", "HSE06 relaxation of the perfect supercell, and band edges in the primitive cell, in our DFT code (144 atoms): 24 s on one H200.", "HSE06 electron–phonon couplings with the band edges in our DFT code (144 atoms): 112 s on one H100.", "DD-r²SCAN in our DFT code: both charges' relaxations, the points of both curves, and the searches for lower electronic states (144 atoms): 291 s on one H100.", "DD-r²SCAN relaxation of the perfect supercell, and band edges in the primitive cell, in our DFT code (144 atoms): 31 s on one H200.", "HISS in our DFT code: both charges' relaxations, the points of both curves, and the searches for lower electronic states (144 atoms): 389 s on one H100.", "HISS relaxation of the perfect supercell, and band edges in the primitive cell, in our DFT code (144 atoms): 34 s on one H200.", "r²SCAN in our DFT code: both charges' relaxations, the points of both curves, and the searches for lower electronic states (144 atoms): 1,378 s on 32 vCPUs (AMD EPYC 9755).", "r²SCAN relaxation of the perfect supercell, and band edges in the primitive cell, in our DFT code (144 atoms): 30 s on 32 vCPUs (AMD EPYC)."]}